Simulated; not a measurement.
{"formula": "Sr6P2NS", "space_group": "P2_1/c", "property": "Bader charges", "method": {"name": "r²SCAN+rVV10, with Bader's analysis of the density", "program": "our DFT code", "known_error": "In our tests on over 100 crystals, our DFT code's and VASP's mean charges of an element differed by 0.01 e in the median, and by about 0.3 e at most, in perchlorates, where our DFT code's match a calculation with all the electrons."}, "notes": ["Sites are numbered by element in the order of the structure's list, and are given only where an element's atoms differ by 0.05 e or more.", "A Bader charge is not an oxidation state: in a salt it's usually smaller, and in an alloy it also counts how the atoms share the space.", "Our own script averages the atoms' charges, and gives any maximum of the density on a bond between two like atoms of a non-metal or metalloid to those atoms.", "Electrons between the atoms, as in an electride, count as an atom's unless the density has a maximum there."], "caution": "The crystal's structure or ground state is in some doubt; see the notes after the results.", "values": {"mean_charges_e": {"Sr": 1.34, "P": -2.17, "N": -2.04, "S": -1.64}, "charges_of_unlike_sites_e": {"Sr1": 1.36, "Sr2": 1.36, "Sr3": 1.3}, "mean_basin_volumes_Å3": {"Sr": 21.9, "P": 46.6, "N": 22.8, "S": 35.3}}, "structure": {"cell": {"a": 7.016, "b": 7.871, "c": 12.436, "beta": 124.57}, "sites": [["Sr", "4e", 0.1017, 0.2069, 0.435], ["Sr", "4e", 0.2368, 0.6738, 0.4361], ["Sr", "4e", 0.3623, 0.0476, 0.2335], ["P", "4e", 0.2076, 0.0944, 0.7486], ["N", "2a", 0, 0, 0], ["S", "2d", 0.5, 0, 0.5]], "relaxed_in": "r²SCAN+rVV10", "starting_structure": "a calculated one from the Alexandria database"}, "ground_state": {"method": "r²SCAN+rVV10", "program": "our DFT code", "energy_above_hull_meV_per_atom": 82, "magnetic_order": "ferromagnetic", "kind_of_order_is_decided_in_this_method": false}, "notes_on_the_results": {"notes": ["The remaining notes are on the crystal's structure and ground state.", "The magnetic order is undecided, since a rougher run with opposed spins, which are slight within the atomic spheres, ended near or below parallel spins and wasn't followed up. DFT often gives a metal weak moments that the real one lacks, so this one's may not be real."]}, "run_times": {"this_property": ["Our DFT code, r²SCAN+rVV10 single point with Bader charges (20 atoms, 160 k-points, spin-polarised): 79 s on 16 vCPUs (Intel Xeon)."]}}